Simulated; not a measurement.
{"material": "amorphous SiO₂/largely crystalline HfO₂ with an oxide layer of 50% La and 50% Sr", "family": "dipole layers between amorphous silica and largely crystalline hafnia", "design": {"dopant": "La", "codopant": "Sr", "share": 50}, "added_cations_1e14_per_cm2": {"La": 3.63, "Sr": 3.63}, "method": "Learned potentials made this structure. NEP89 quenched the two films, and PET-MAD relaxed them, and then, with every mass set to 25 u, melted the middle of the stack at 5000 K, held it at 3200 K for 4.5 ps, cooled it to 1400 K in 9 ps and then to 100 K, and relaxed it. r²SCAN at 500 eV (PAW, Γ point, dipole correction) then relaxed it for up to 12 steps, towards 0.12 eV/Å. Atoms tagged 0 stayed where the potentials put them, and those tagged 2 moved as one body. The undoped stacks' and crystalline oxides' values were calculated beforehand in the DFT code, with the same PAW files. A threshold shift is the vacuum step of a blank, which is the same stack with a layer of HfO₂, less this stack's.", "check_against_measurements": "This method missed its check: for six elements, differences between mean shifts were 0.32 V off, where 0.25 was allowed and predicting no change gives 0.44. That supports a large change's direction, and not its size. The other quantities are unchecked. Measured with Sr alone, in other stacks: the most negative of five caps of unknown dose (Kirsch et al., Applied Physics Letters, 2008), whose shifts were 0.25 to 0.6 V in size (Sivasubramani et al., VLSI Symposium 2007).", "limits": "There is no silicon channel, gate metal or fixed charge, and the layer was put at the interface by hand. The potentials have no explicit long-range electrostatics. PET-MAD's energies favour large dipoles more than r²SCAN's do, so it probably exaggerates differences between layers. The slab's free faces can set its gap. The melt's height is fixed by an assumed volume for each oxide, which the added thickness mostly repeats.", "note": "This is one small glass. Its step scatters from glass to glass by 0.6 to 1.2 V, depending on the layer, so only the mean of many is a prediction. A state's shares are as the DFT code divides it among the atoms, and another division would give other shares.", "zero_of_the_shifts": "The blank only adds HfO₂ to HfO₂, which should shift nothing, yet its vacuum step lies 0.26 ± 0.05 V from that of the stack with no layer, for an unknown cause. So the zero of these shifts is unsure by about that much, and those from the blank were mostly more negative than the measured ones.", "threshold_shift_of_all_cells_V": {"mean": -0.976, "standard_error": 0.083, "cells": 127, "mean_from_the_stack_with_no_layer": -0.716}, "r2SCAN": {"vacuum_step_hafnia_less_silica_eV": -1.73, "slab_gap_eV": 3.654, "highest_filled_state_shares": {"Si": 0.01, "O": 0.94, "Hf": 0.0, "La": 0.04, "Sr": 0.01}, "lowest_empty_state_shares": {"Si": 0.0, "O": 0.4, "Hf": 0.6, "La": 0.0, "Sr": 0.0}, "threshold_shift_V": 0.103, "largest_force_left_eV_per_angstrom": 0.112, "dopants": {"La": {"effective_coordination_number": 5.61, "oxygen_bond_angstrom": 2.441, "share_of_its_oxygens_on_Si": 0.56, "share_of_its_oxygens_on_Hf": 0.39}, "Sr": {"effective_coordination_number": 5.77, "oxygen_bond_angstrom": 2.558, "share_of_its_oxygens_on_Si": 0.5, "share_of_its_oxygens_on_Hf": 0.46}}, "Si_O_Si_bridges": 43, "oxygens_on_one_Si": 10, "O_O_bonds": 0}, "structure_from_the_learned_potentials": {"cell_angstrom": [10.5, 10.5, 29.0], "elements": "Si Si O O Si O O Si O Si Si Si O O O O Si Si O O O O Si O O O O O Si O Si O O O O O Si O Si O Si O O O O O O O O O Si O Si Si Si Si O Si O O O O O Si Si O O O O O O Si O O O O O O Hf O O O O O Hf O O Hf O Hf O O Hf O O O Hf Hf O Hf Hf O O Hf O O O O Hf Hf O Hf Hf Hf O O O O Hf O O O O O O O Hf O Hf Hf O O Hf O O O O Hf Hf Hf O Hf O O O La O O Sr O O La O Sr O O Sr O Sr La La O", "tags": "100111101110010111010010101001011010100111000111111010001110000100111010112212212112222221111121121222211212222121211112221111112122212121211122111111111111111111", "positions_angstrom": [[8.969, 5.739, 13.554], [10.06, 7.42, 6.112], [2.42, 7.739, 7.251], [3.618, 7.983, 9.569], [0.439, 0.45, 13.535], [0.646, 3.548, 9.176], [6.365, 5.109, 10.147], [6.4, 3.985, 6.659], [5.462, 9.604, 10.071], [2.97, 0.463, 11.78], [5.881, 1.634, 11.996], [7.18, 6.887, 5.806], [9.618, 8.591, 7.164], [2.056, 0.682, 13.113], [2.889, 2.609, 8.175], [0.639, 9.575, 9.749], [10.464, 4.22, 10.45], [7.738, 4.864, 9.338], [6.654, 5.325, 5.716], [8.397, 6.344, 9.376], [2.307, 5.9, 5.455], [6.117, 7.909, 5.076], [5.166, 4.399, 10.94], [0.992, 3.598, 6.649], [4.177, 3.893, 9.801], [8.722, 7.001, 5.247], [0.14, 5.85, 10.489], [6.251, 1.048, 8.223], [8.091, 9.01, 7.529], [4.184, 5.207, 11.912], [3.432, 8.661, 8.101], [2.254, 0.909, 10.398], [0.167, 9.799, 14.614], [0.709, 1.144, 8.096], [4.3, 1.36, 11.942], [4.889, 4.062, 7.228], [9.258, 6.7, 10.708], [2.571, 5.163, 7.929], [4.986, 8.916, 5.701], [1.033, 8.439, 12.212], [1.596, 0.18, 9.083], [10.139, 0.119, 12.079], [0.806, 8.001, 5.208], [0.138, 6.085, 6.873], [6.625, 2.439, 6.078], [6.594, 1.381, 13.39], [6.85, 1.072, 10.776], [5.74, 5.803, 13.935], [8.808, 3.91, 10.167], [9.294, 8.287, 10.894], [4.462, 8.576, 10.829], [2.778, 10.134, 8.094], [0.068, 9.225, 11.247], [1.266, 2.675, 7.984], [3.678, 4.028, 8.295], [6.469, 0.862, 6.598], [3.383, 6.923, 13.779], [4.658, 6.41, 12.936], [8.555, 6.068, 12.028], [7.447, 4.266, 7.858], [7.717, 10.283, 6.542], [4.834, 8.659, 7.307], [3.55, 8.438, 5.014], [6.6, 0.077, 9.497], [1.484, 5.181, 6.704], [7.299, 7.582, 7.292], [0.384, 3.524, 11.808], [7.825, 9.627, 9.013], [10.48, 1.888, 14.067], [5.354, 0.035, 5.673], [3.484, 9.446, 11.77], [2.321, 7.546, 5.636], [0.914, 4.324, 16.3], [2.59, 2.487, 18.263], [3.638, 4.38, 23.935], [6.083, 7.874, 23.983], [7.798, 0.828, 20.277], [6.403, 6.122, 22.171], [7.52, 0.874, 22.45], [10.448, 7.374, 16.725], [3.682, 6.119, 21.974], [5.881, 1.232, 16.605], [5.01, 7.863, 20.06], [8.937, 9.622, 21.974], [7.521, 4.373, 22.457], [8.891, 7.874, 23.931], [3.637, 0.875, 23.926], [2.272, 7.871, 22.452], [6.078, 0.87, 23.975], [1.404, 4.23, 18.178], [5.028, 4.151, 19.738], [0.013, 2.579, 18.501], [9.2, 9.576, 19.766], [7.987, 4.396, 20.296], [8.885, 0.876, 23.927], [7.826, 9.637, 18.226], [1.382, 8.054, 17.932], [10.185, 6.122, 23.56], [10.353, 7.859, 19.672], [2.272, 4.373, 22.457], [4.936, 9.62, 23.554], [6.402, 2.624, 22.168], [1.157, 9.623, 22.172], [6.637, 4.568, 18.574], [2.582, 8.098, 16.322], [6.082, 4.369, 23.986], [2.534, 7.912, 20.192], [8.93, 2.627, 21.974], [4.934, 6.121, 23.562], [2.268, 0.874, 22.455], [3.681, 2.63, 21.976], [9.136, 6.312, 19.917], [7.523, 7.872, 22.456], [3.752, 2.64, 19.918], [1.153, 6.122, 22.165], [10.293, 0.779, 20.23], [6.762, 4.473, 16.634], [7.804, 7.95, 20.307], [8.99, 2.476, 19.863], [8.889, 4.38, 23.932], [3.685, 9.62, 21.97], [1.152, 2.623, 22.165], [2.505, 0.866, 20.38], [5.021, 1.117, 19.751], [2.59, 9.867, 18.286], [2.46, 4.373, 20.282], [1.193, 0.886, 18.785], [6.148, 8.076, 16.497], [10.184, 9.622, 23.561], [3.761, 6.19, 19.799], [0.833, 7.87, 23.982], [0.828, 0.874, 23.984], [4.934, 2.623, 23.561], [10.233, 5.107, 18.803], [0.832, 4.37, 23.982], [5.236, 9.63, 18.356], [3.641, 7.873, 23.925], [3.87, 9.602, 19.854], [10.183, 2.623, 23.559], [6.387, 7.915, 18.448], [0.106, 5.556, 13.827], [6.506, 0.797, 18.378], [6.408, 9.621, 22.163], [8.931, 6.124, 21.974], [8.335, 4.33, 14.083], [5.912, 3.393, 14.766], [5.179, 7.538, 11.818], [0.052, 9.857, 18.085], [4.392, 6.226, 15.987], [7.85, 6.278, 18.337], [7.53, 2.639, 18.472], [9.216, 5.33, 16.36], [5.944, 3.269, 11.834], [4.362, 9.837, 16.126], [3.713, 3.788, 14.906], [2.414, 6.087, 18.237], [8.78, 2.459, 12.413], [8.67, 6.934, 14.615], [8.654, 8.977, 15.899], [1.215, 7.654, 14.34], [1.609, 3.69, 14.01], [5.229, 6.142, 18.318]]}, "structure_after_r2SCAN": {"cell_angstrom": [10.5, 10.5, 29.0], "elements": "Si Si O O Si O O Si O Si Si Si O O O O Si Si O O O O Si O O O O O Si O Si O O O O O Si O Si O Si O O O O O O O O O Si O Si Si Si Si O Si O O O O O Si Si O O O O O O Si O O O O O O Hf O O O O O Hf O O Hf O Hf O O Hf O O O Hf Hf O Hf Hf O O Hf O O O O Hf Hf O Hf Hf Hf O O O O Hf O O O O O O O Hf O Hf Hf O O Hf O O O O Hf Hf Hf O Hf O O O La O O Sr O O La O Sr O O Sr O Sr La La O", "tags": "100111101110010111010010101001011010100111000111111010001110000100111010112212212112222221111121121222211212222121211112221111112122212121211122111111111111111111", "positions_angstrom": [[9.006, 5.846, 13.513], [10.06, 7.42, 6.112], [2.42, 7.739, 7.251], [3.628, 8.015, 9.582], [0.496, 0.528, 13.487], [0.648, 3.557, 9.168], [6.358, 5.201, 10.078], [6.4, 3.985, 6.659], [5.469, 9.662, 10.04], [3.011, 0.55, 11.74], [5.916, 1.721, 11.955], [7.18, 6.887, 5.806], [9.618, 8.591, 7.164], [2.105, 0.797, 13.075], [2.889, 2.609, 8.175], [0.655, 9.581, 9.734], [10.469, 4.261, 10.424], [7.749, 4.918, 9.311], [6.654, 5.325, 5.716], [8.427, 6.389, 9.338], [2.307, 5.9, 5.455], [6.117, 7.909, 5.076], [5.191, 4.474, 10.897], [0.992, 3.598, 6.649], [4.168, 3.929, 9.805], [8.722, 7.001, 5.247], [0.155, 5.888, 10.448], [6.251, 1.048, 8.223], [8.091, 9.01, 7.529], [4.246, 5.307, 11.88], [3.432, 8.661, 8.101], [2.253, 0.952, 10.372], [0.245, 9.88, 14.568], [0.709, 1.144, 8.096], [4.334, 1.462, 11.871], [4.889, 4.062, 7.228], [9.278, 6.742, 10.679], [2.571, 5.163, 7.929], [4.986, 8.916, 5.701], [1.097, 8.511, 12.196], [1.603, 0.189, 9.073], [10.187, 0.182, 12.046], [0.806, 8.001, 5.208], [0.138, 6.085, 6.873], [6.625, 2.439, 6.078], [6.597, 1.481, 13.369], [6.899, 1.114, 10.765], [5.803, 5.903, 13.897], [8.809, 3.964, 10.15], [9.326, 8.322, 10.914], [4.487, 8.644, 10.814], [2.778, 10.134, 8.094], [0.103, 9.264, 11.24], [1.266, 2.675, 7.984], [3.678, 4.028, 8.295], [6.469, 0.862, 6.598], [3.462, 7.053, 13.754], [4.716, 6.508, 12.902], [8.548, 6.105, 11.987], [7.447, 4.266, 7.858], [7.717, 10.283, 6.542], [4.834, 8.659, 7.307], [3.55, 8.438, 5.014], [6.634, 0.106, 9.496], [1.484, 5.181, 6.704], [7.299, 7.582, 7.292], [0.385, 3.573, 11.786], [7.848, 9.64, 9.014], [10.502, 1.946, 14.048], [5.354, 0.035, 5.673], [3.533, 9.538, 11.758], [2.321, 7.546, 5.636], [0.885, 4.601, 16.267], [2.551, 2.798, 18.198], [3.59, 4.705, 23.868], [6.035, 8.199, 23.916], [7.749, 1.143, 20.209], [6.354, 6.447, 22.104], [7.471, 1.199, 22.384], [10.454, 7.617, 16.695], [3.634, 6.444, 21.908], [5.873, 1.518, 16.527], [4.956, 8.201, 20.012], [8.888, 9.947, 21.907], [7.472, 4.698, 22.39], [8.842, 8.2, 23.865], [3.588, 1.2, 23.859], [2.223, 8.196, 22.386], [6.03, 1.195, 23.909], [1.371, 4.533, 18.144], [4.97, 4.453, 19.659], [-0.024, 2.892, 18.459], [9.167, 9.89, 19.689], [7.922, 4.713, 20.241], [8.836, 1.201, 23.86], [7.806, 9.96, 18.139], [1.384, 8.345, 17.874], [10.136, 6.447, 23.493], [10.3, 8.167, 19.614], [2.223, 4.698, 22.39], [4.888, 9.945, 23.487], [6.353, 2.949, 22.102], [1.108, 9.948, 22.106], [6.58, 4.878, 18.523], [2.625, 8.326, 16.304], [6.034, 4.694, 23.919], [2.484, 8.238, 20.118], [8.882, 2.952, 21.908], [4.885, 6.446, 23.495], [2.22, 1.199, 22.388], [3.633, 2.955, 21.909], [9.091, 6.625, 19.849], [7.475, 8.197, 22.389], [3.702, 2.948, 19.853], [1.104, 6.447, 22.099], [10.245, 1.089, 20.159], [6.609, 4.76, 16.591], [7.75, 8.271, 20.23], [8.944, 2.792, 19.801], [8.84, 4.705, 23.865], [3.636, 9.945, 21.903], [1.103, 2.948, 22.098], [2.449, 1.187, 20.316], [4.976, 1.434, 19.668], [2.562, 10.189, 18.213], [2.415, 4.678, 20.233], [1.145, 1.193, 18.712], [6.159, 8.346, 16.452], [10.135, 9.947, 23.495], [3.718, 6.513, 19.746], [0.785, 8.195, 23.915], [0.779, 1.199, 23.917], [4.885, 2.948, 23.494], [10.201, 5.394, 18.79], [0.783, 4.695, 23.916], [5.214, 9.939, 18.287], [3.592, 8.198, 23.858], [3.83, 9.937, 19.778], [10.134, 2.948, 23.492], [6.36, 8.232, 18.412], [0.145, 5.703, 13.719], [6.477, 1.102, 18.306], [6.359, 9.946, 22.096], [8.882, 6.449, 21.907], [8.394, 4.445, 14.098], [5.91, 3.536, 14.721], [5.242, 7.636, 11.802], [0.02, 10.148, 18.025], [4.488, 6.436, 15.947], [7.826, 6.571, 18.253], [7.504, 2.953, 18.4], [9.177, 5.565, 16.339], [5.999, 3.353, 11.775], [4.383, 10.076, 16.036], [3.696, 3.925, 14.828], [2.381, 6.376, 18.202], [8.801, 2.525, 12.41], [8.705, 7.07, 14.549], [8.677, 9.184, 15.81], [1.281, 7.74, 14.336], [1.593, 3.798, 14.005], [5.206, 6.474, 18.305]]}, "run_times": ["melt and quench of 2 cells with the learned potential PET-MAD, 64 runs (162 atoms): 2,197 to 5,242 s each on 4 vCPUs (AMD EPYC, Intel Xeon).", "r²SCAN relaxation, 128 runs (162 atoms): 117 to 1,333 s each on 16 vCPUs (AMD EPYC, Intel Xeon).", "HSE06 single point, 4 runs (162 atoms): 443 to 691 s each on 16 vCPUs (AMD EPYC)."]}